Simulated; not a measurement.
{"formula": "Y2FeNiC", "space_group": "P4/mmm", "property": "Bader charges", "method": {"name": "r²SCAN, with Bader's analysis of the density", "program": "our DFT code", "known_error": "In our tests on over 100 crystals, our DFT code's and VASP's mean charges of an element differed by 0.01 e in the median, and by about 0.3 e at most, in perchlorates, where our DFT code's match a calculation with all the electrons."}, "notes": ["A Bader charge is not an oxidation state: in a salt it's usually smaller, and in an alloy it also counts how the atoms share the space.", "Our own script averages the atoms' charges, and gives any maximum of the density on a bond between two like atoms of a non-metal or metalloid to those atoms.", "Electrons between the atoms, as in an electride, count as an atom's unless the density has a maximum there.", "The remaining notes are on the crystal's structure and ground state.", "r²SCAN puts the magnetic metals Cr, Fe and Co too low in energy beside many of their compounds, so one that has been made can seem unstable, most of all where that element is among its competing phases.", "r²SCAN can give a metal moments that are too large, or that the real one lacks, and can choose the wrong order."], "values": {"mean_charges_e": {"Y": 1.66, "Fe": -0.06, "Ni": -1.42, "C": -1.83}, "mean_basin_volumes_Å3": {"Y": 15.5, "Fe": 17.1, "Ni": 26.3, "C": 13.7}}, "structure": {"cell": {"a": 4.91, "c": 3.657}, "sites": [["Y", "2e", 0, 0.5, 0.5], ["Fe", "1a", 0, 0, 0], ["Ni", "1c", 0.5, 0.5, 0], ["C", "1b", 0, 0, 0.5]], "relaxed_in": "r²SCAN", "starting_structure": "a calculated one from the Alexandria database"}, "ground_state": {"method": "r²SCAN", "program": "our DFT code", "energy_above_hull_meV_per_atom": 107, "magnetic_order": "antiferromagnetic"}, "run_times": {"this_property": ["Our DFT code, r²SCAN single point with Bader charges (10 atoms, 490 k-points, spin-polarised): 92 s on 4 vCPUs (Intel Xeon)."]}}